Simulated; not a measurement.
{"formula": "Cs2Zr7CI18", "space_group": "R-3", "property": "refractive index and optical absorption", "method": {"name": "r²SCAN+rVV10 by independent particles, moved to HSE06's gap, without excitons, local fields, phonons or spin–orbit coupling", "program": "dft", "known_error": "In our tests on 54 crystals with direct gaps over 1.2 eV, it missed the refractive index measured below the gap by 3% on average, while Abbe numbers were about a quarter too high, and absorption near the edge was often only half the measured."}, "notes": ["Coordinates of k are in the reciprocal axes of the conventional cell."], "caution": "Some of these results are doubtful; see the notes after them.", "structure": {"cell": {"a": 10.76, "c": 29.416}, "sites": [["Cs", "6c", 0, 0, 0.2766], ["Zr", "3a", 0, 0, 0], ["Zr", "18f", 0.0423, 0.1908, 0.5444], ["C", "3b", 0, 0, 0.5], ["I", "18f", 0.0373, 0.235, 0.9438], ["I", "18f", 0.045, 0.2431, 0.1671], ["I", "18f", 0.0522, 0.2374, 0.3882]], "relaxed_in": "r²SCAN+rVV10", "starting_structure": "a calculated one from the Materials Project"}, "values": {"refractive_index_at_long_wavelengths": 3.07, "electronic_permittivity": 9.45, "refractive_index_at_589_nm": 2.76, "refractive_index_at_589_nm_by_polarisation": {"across c": 2.77, "along c": 2.73}, "birefringence_at_long_wavelengths": 0.021, "birefringence_at_589_nm": 0.043, "abbe_number": null, "onset_of_direct_absorption_at_1_per_μm_eV": 0.42, "onset_above_band_gap_eV": 0.1, "onset_of_direct_absorption_at_10_per_μm_eV": 1.46, "direct_absorption_at_589_nm_per_μm": 0.072, "efficiency_of_an_ideal_solar_cell_0.5_μm_thick_by_direct_absorption_percent": 3.1}, "ground_state": {"method": "r²SCAN+rVV10", "program": "dft", "energy_above_hull_meV_per_atom": 0, "magnetic_order": "none"}, "notes_on_the_results": {"notes": ["Every transition is moved up by 0.23 eV, which makes the least direct gap 0.42 eV, as in HSE06. The band gap in HSE06 is 0.32 eV, and without phonons nothing is absorbed between the two.", "The transition across r²SCAN+rVV10's least direct gap, at the zone-boundary point k = (0, 0, 1.5), is forbidden or nearly so: its Kane energy 2|p|²/m is under 0.01 eV. The first transition at that point whose mean Kane energy is 1 eV or more lies 1.93 eV higher.", "Up to 7 eV, the mean ε₂, smoothed by 0.1 eV, has peaks of 4.7 at 0.5 eV, 8.0 at 1.6 eV, 8.3 at 2.7 eV and 5.6 at 4.8 eV.", "Light of 589 nm lies above the direct gap, so the index there is the real part of a complex one, which we haven't tested and which can change fast with the wavelength. The mean index rises by 0.4467 from 656 to 486 nm, for an Abbe number of 4.0, which doesn't count, since the crystal absorbs at or near those wavelengths.", "Sunlight (AM1.5G) offers 68.7 mA/cm² above the band gap of 0.32 eV, of which a film 500 nm thick on a mirror, with no reflection at its front, absorbs 40.8 by direct transitions. With only the radiative loss of a perfect absorber with that gap, a film's efficiency would be 3.1%. That is as uncertain as the absorption near the edge.", "The shift exceeds the gap that it corrects, so the strength of the absorption near the edge is uncertain. If p, d or f levels of I form a band edge, spin–orbit coupling mixes them, which can brighten a weak or forbidden transition, though not one that parity forbids.", "Where absorption is strong near so narrow a direct gap, a small error in that gap changes the index greatly, even at long wavelengths. So the index, the permittivity and any birefringence may be far off.", "The onsets share the error of HSE06's gap. In our tests on 27 semiconductors to which it gave under 1 eV, HSE06 missed the measured gap by 0.2 eV on average.", "The remaining notes are on the crystal's structure and ground state.", "The ground state's band edges weren't searched for again with spin–orbit coupling, so its gap with that may be too wide.", "In r²SCAN+rVV10, a gap as narrow as this crystal's is often half the real one, or less."]}, "run_times": {"this_property": ["HSE06 single point with band energies, 2 runs (28 atoms, 16 k-points): 77 s (bands at 2 k-points) and 84 s (bands at 3 k-points) on 32 vCPUs (AMD EPYC).", "r²SCAN+rVV10 single point with independent-particle optics (28 atoms, 50 k-points, 408 bands, k·p interpolation between the k-points): 74 s on 16 vCPUs (AMD EPYC).", "r²SCAN+rVV10 single point with independent-particle optics (28 atoms, 50 k-points, 1 k-point for the optics, 73 empty bands): 61 s on 16 vCPUs (AMD EPYC).", "Together these used 2.0 vCPU-hours."]}}